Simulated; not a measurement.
{"formula": "CsZnPO4", "space_group": "P2_1/c", "property": "refractive index and optical absorption", "method": {"name": "r²SCAN by independent particles, moved to HSE06's gap, without excitons, local fields, phonons or spin–orbit coupling", "program": "dft", "known_error": "In our tests on 54 crystals with direct gaps over 1.2 eV, it missed the refractive index measured below the gap by 3% on average, while Abbe numbers were about a quarter too high, and absorption near the edge was often only half the measured."}, "notes": ["The remaining notes are on the crystal's structure and ground state.", "The gap in r²SCAN is typically 20 to 30% too narrow, by our tests."], "structure": {"cell": {"a": 9.223, "b": 5.448, "c": 18.541, "beta": 90.27}, "sites": [["Cs", "4e", 0.1894, 0.2125, 0.2509], ["Cs", "4e", 0.2909, 0.2435, 0.4966], ["Zn", "4e", 0.0851, 0.7493, 0.5878], ["Zn", "4e", 0.4118, 0.7105, 0.3331], ["P", "4e", 0.0825, 0.749, 0.9037], ["P", "4e", 0.4077, 0.7127, 0.1551], ["O", "4e", 0.0156, 0.0501, 0.631], ["O", "4e", 0.0398, 0.5009, 0.3704], ["O", "4e", 0.0593, 0.7481, 0.485], ["O", "4e", 0.242, 0.6914, 0.8872], ["O", "4e", 0.2899, 0.6921, 0.6029], ["O", "4e", 0.3516, 0.7325, 0.2329], ["O", "4e", 0.441, 0.0578, 0.6363], ["O", "4e", 0.4544, 0.1308, 0.8553]], "relaxed_in": "r²SCAN", "starting_structure": "a calculated one from the Materials Project"}, "values": {"refractive_index_at_long_wavelengths": 1.61, "electronic_permittivity": 2.58, "refractive_index_at_589_nm": 1.62, "birefringence_at_long_wavelengths": 0.004, "birefringence_at_589_nm": 0.005, "abbe_number": 69, "onset_of_direct_absorption_at_1_per_μm_eV": 6.76, "onset_above_band_gap_eV": 0.78, "onset_of_direct_absorption_at_10_per_μm_eV": 7.57, "direct_absorption_at_589_nm_per_μm": 0, "efficiency_of_an_ideal_solar_cell_0.5_μm_thick_by_direct_absorption_percent": 0.0}, "ground_state": {"method": "r²SCAN", "program": "dft", "energy_above_hull_meV_per_atom": 0, "magnetic_order": "none"}, "notes_on_the_results": {"notes": ["Every transition is moved up by 1.21 eV, which makes the least direct gap 5.98 eV, as in HSE06. That is also its band gap.", "The transition across r²SCAN's least direct gap, at Γ, is forbidden or nearly so: its Kane energy 2|p|²/m is under 0.01 eV. The first transition at that point whose mean Kane energy is 1 eV or more lies 0.96 eV higher.", "Direct absorption that is under 1 per μm, but can still matter in a thick piece, begins at the least direct gap of 5.98 eV.", "Some polarisation reaches 1 per μm at 6.71 eV, and at 6.91 eV all of them do, a spread of 0.19 eV. The first polarisation lies nearly perpendicular to the bc plane and the last at 5° from c, 89° apart.", "Up to 13 eV, the mean ε₂, smoothed by 0.1 eV, has a peak of 1.4 at 8.1 eV.", "The onsets share the error of HSE06's gap. In our tests on crystals other than halides to which it gave 4 to 6 eV, HSE06 missed 14 measured band gaps by 0.4 eV on average, nearly always too narrow, and 28 edges of absorption by as much, either way."]}, "run_times": {"this_property": ["HSE06 single point with band energies (56 atoms, 6 k-points, bands at 6 k-points): 30 s on 32 vCPUs (AMD EPYC).", "r²SCAN single point with independent-particle optics (56 atoms, 24 k-points, 12-point k-mesh for the optics, 388 bands, k·p interpolation between the k-points): 1.9 min on 16 vCPUs (Intel Xeon).", "r²SCAN single point with independent-particle optics (56 atoms, 24 k-points, 1 k-point for the optics, 114 empty bands): 39 s on 16 vCPUs (Intel Xeon).", "Together these used 56 vCPU-minutes."]}}